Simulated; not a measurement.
{"formula": "Ba2BiSbO6", "space_group": "R-3", "property": "point defect", "of": {"defect": "Sn on Bi's site"}, "method": {"name": "r²SCAN supercell at one k-point, searched from several starting structures in PBEsol, relaxed in VASP, given its energies by single points in our DFT code, corrected for its size, and set against HSE06's band edges", "program": "VASP 6.6.1 for the supercells' structures, with our DFT code for their energies, our DFT code for the band edges and the permittivity, and pydefect 0.10.1 for the correction", "known_error": "Twenty donors' levels were 0.15 eV from measured ones on average, but the seven deeper than 0.1 eV were 0.4 off and the worst 1.4; formation energies were 0.5 eV off for Schottky and Frenkel pairs, nearly all in halides, and a like calculation of neutral oxygen vacancies was 0.8 eV off. All those tests but the oxygen vacancies' had VASP's energies for the supercells, and not our DFT code's. The cells weren't relaxed again in our DFT code, which would usually change the energies only slightly. A capture's relaxation and emission peak are more sensitive to that."}, "notes": ["Charges from +1 to −1 were calculated, in a supercell of 60 atoms whose images lie 10.4 Å apart. There, at one mean-value k-point, away from Γ, VASP relaxed nine defect structures with PBEsol, and then, with r²SCAN, the best at each charge that the defect held. A relaxation stops, often at its first step in the second functional, once it is predicted to gain under 4 meV more in the first or 8 meV in the second, and that gain is counted. One that runs out of steps may have up to 50 meV left. The size correction (after Kumagai and Oba) uses a static permittivity of 29 to 35 by axis.", "Only the nearest neighbours are listed, so longer bonds may be left out. In such a compound of Bi, HSE06's gap may be too wide as well as too narrow, and the levels' depths err with it. The edges' error also passes into the formation energies of charged states, and of those with a shallow or localised carrier.", "The remaining notes are on the crystal's structure and ground state.", "With spin–orbit coupling a gap in r²SCAN is usually too narrow, so it needn't be nearer the real one than the gap without."], "structure": {"cell": {"a": 6.08, "c": 14.73}, "sites": [["Ba", "6c", 0, 0, 0.251], ["Bi", "3a", 0, 0, 0], ["Sb", "3b", 0, 0, 0.5], ["O", "18f", 0.027, 0.4679, 0.2448]], "relaxed_in": "r²SCAN", "starting_structure": "a measured one from the Crystallography Open Database"}, "values": {"host_band_gap_eV": 2.87, "stable_charges": [1, -1], "transition_levels": [{"charges": "+1/-1", "above_valence_band_eV": 2.21, "below_conduction_band_eV": 0.65}], "formation_energy_with_fermi_level_at_valence_band_top_eV": {"+1": -1.21, "0": 1.26, "-1": 3.22}, "formation_energy_with_fermi_level_in_mid_gap_eV": 0.23, "growth_for_these_energies": {"favours_the_defect": "most", "chemical_potentials_from_elements_at_0_K_eV": {"Sn": -1.72, "Bi": -0.43}, "in_equilibrium_with": ["solid Ba₄Sb₂O₉ (structure by analogy)", "solid BaSb₂O₆ from the Materials Project", "solid Ba₂Sb₂O₅ from the Materials Project", "solid BaSnO₃ from the Materials Project"]}, "capture_of_a_carrier": {"charge_before": -1, "captures": "hole", "zero_phonon_line_eV": 1.96, "relaxation_energy_eV": 0.83, "mean_phonon_energy_meV": 56, "huang_rhys_factor": 14.8, "classical_barrier_to_nonradiative_capture_eV": 0.38, "emission_peak_if_radiative_eV": 1.13, "emission_width_at_300_K_eV": 0.57}}, "ground_state": {"method": "r²SCAN", "program": "our DFT code", "energy_above_hull_meV_per_atom": 0, "magnetic_order": "none"}, "notes_on_the_results": {"notes": ["Aligned by the mean electrostatic potential, HSE06's valence-band top lies 0.41 eV below r²SCAN's, and its conduction-band bottom 0.14 eV above r²SCAN's, whose gap is 2.31 eV with the supercell's settings. These values leave out spin–orbit coupling, which narrows the ground state's gap by 0.27 eV. Unless it is said below, a deep level stays put while those edges move, so its depth changes by that edge's shift.", "The formation energies and levels are from single points in our DFT code with r²SCAN, at the same k-point, on the structures that VASP relaxed: the perfect cell's and the defect's at charges of +1, 0 and −1. The elements' energies are our DFT code's too, as the chemical potentials are. The structures, the spins, the orbitals that decide which states count and the relaxation that follows a capture are VASP's. So are r²SCAN's own gap and band edges above.", "The level (+1/−1) takes more than one electron at once (negative U), and there the charge 0 lies 0.26 eV higher.", "At a charge of −1, it has 6 O at 2.33 to 2.36 Å, where Bi had 6 O at 2.32 Å. At a charge of +1, it has 6 O at 2.13 Å, where Bi had 6 O at 2.32 Å.", "At a charge of −1 the defect can capture a hole from the valence-band top, which frees 1.96 eV. The atoms then move, by 2.7 amu^½ Å in mass-weighted distance, and give 0.83 eV to phonons, so the emission peaks at 1.13 eV. Of that relaxation, 0.29 eV is the correction for the cell's size, mostly for the ions' polarisation beyond it. The motion and its forces are only those within the cell. By the forces that set off that motion, the phonons' mean energy is 56 meV, and so the Huang–Rhys factor is 15. That makes the band 0.51 eV wide at half its height in the cold, and 0.57 eV at 300 K. The two states' parabolas cross 0.38 eV up, which is the classical barrier to capture without light. Any error in HSE06's gap passes into these energies. This capture is at the level (0/−1), 1.96 eV above the valence-band top and 0.91 eV below the conduction-band bottom. That isn't among the levels above, since the state at a charge of 0 misses being stable by 0.26 eV where it comes nearest. In that state, with one unpaired electron, it has 6 O at 2.21 Å, where Bi had 6 O at 2.32 Å. Stiff modes rule the phonons' mean energy, so the Huang–Rhys factor is a lower bound. In our tests in GaN, this method's emission peaks were 0.15 to 0.9 eV too low.", "O₂ is taken as no richer than at 1000 K and 1 bar, and all else is at 0 K. With the Fermi level less than 1.21 eV above the valence-band top its energy is below zero, so it would form until it had pushed the Fermi level back.", "The remaining notes are on the crystal's structure and ground state.", "Without spin–orbit coupling, a wide gap in r²SCAN of an oxide of Bi is typically within about 10% of the measured edge of absorption."]}, "run_times": {"this_property": ["Our DFT code, r²SCAN single point (10 atoms, 4×4×4 k-mesh): 6 s on 4 vCPUs (AMD EPYC).", "Our DFT code, HSE06 single point with band energies (10 atoms, 4×4×4 k-mesh, bands at 2 k-points): 34 s on 16 vCPUs (AMD EPYC).", "Our DFT code, r²SCAN single point with band energies (10 atoms, 5×5×5 k-mesh, bands at 4 k-points): 9 s on 4 vCPUs (AMD EPYC).", "Our DFT code, r²SCAN DFPT Γ-point phonons, permittivity and Born charges with their ground state (10 atoms, 4×4×4 k-mesh, further k-points of its own for the field's response): 26 s on 16 vCPUs (AMD EPYC).", "pydefect, finite-size charge corrections, 9 runs: 2 to 3 s each on 4 vCPUs (AMD EPYC), summing to 20 s.", "Our DFT code, r²SCAN single point, 4 runs (60 atoms, 1 k-point): from 12 s to 1.9 min (spin-polarised) on 4 vCPUs (Intel Xeon), summing to 3.6 min.", "Its runs, timed or not, include those on the perfect crystal, and any on an element, but not those behind its hull of competing phases."]}}